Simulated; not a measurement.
{"material": "AlN with Sb on 25% of the cation sites, stress-free", "series": ["AlN with 12 X on cation sites, in a cell of 48 formula units, stress-free: the element X changes", "AlN with n Sb on cation sites, in a cell of 48 formula units, stress-free: the number n changes"], "method": "Plane-wave PAW DFT in our DFT code, with static nuclei, in a neutral periodic cell of 48 formula units, Al36Sb12N48. Structures were searched with the learned potential PET-MAD, which also proposed the steps, and relaxed on r²SCAN+rVV10's forces at the k-point (¼, ¼, ¼). Values in r²SCAN, PBEsol and LDA are each relaxed again in that functional, on its own lattice, and HSE06's are single points on the r²SCAN+rVV10 structures. Energies, gaps and charges are taken on four k-points that include Γ, after a search for lower electronic states, which also tries spin in the main method, and in the others if the gap is narrow. A gap is between the last filled and the first empty level there, a defect's included. The smooth cutoff is centred at 570 eV, or 510 eV in HSE06. The cell's size and c/a are free, and it keeps its hexagonal or cubic shape. The cations are in one fixed quasi-random arrangement. Coordinations are Hoppe's effective ones, with their weighted bond lengths. The layered structure is the wurtzite's own cell, relaxed with each column's mean buckling held at zero, so it needn't be a minimum. Rock salt and zinc blende have a quasi-random arrangement of their own. Two cells' levels are lined up by the mean electrostatic potential at their N atoms. There is no vibrational, surface or interface energy.", "known_errors": ["The checks against measurements give mean differences, for r²SCAN+rVV10 unless another method is named. Our marks were set beforehand. A value's is in brackets, and changes between compositions or stresses have to be within 50% of their size, with 80% going the right way.", "The lattice constant a, against AlScN and GaScN films: 0.8% off on 13 values (mark 1%); the changes are 31% off; 9 of 9 go the right way. This met our marks.", "The ratio c/a, against AlScN, AlBN, GaScN and ZnMgO films: 0.9% off on 20 values (mark 1.5%); the changes are 33% off; 12 of 12 go the right way. This met our marks.", "The HSE06 gap, against AlScN, AlBN, AlYN and ZnMgO films: 12% off on 13 values (mark 10%); the changes are 39% off; 7 of 8 go the right way. This missed our marks.", "The dopant's share past which rock salt is lower than wurtzite, against where it first appears in films: 33% off on 4 values (mark 25%). This missed our marks. It's 49% against 35 to 40% in AlScN, 37% against 58% in ZnMgO, and 19% against 30% in AlCrN.", "Other dopants weren't checked, nor the effects of vacancies or strain.", "VASP's r²SCAN+rVV10 differs by 1% on 7 energies (of 339 meV per formula unit on average).", "In undoped crystals, on 33 energies (of 350 meV per formula unit on average), the differences from the RPA are 3% for r²SCAN+rVV10, 5% for r²SCAN, 9% for PBEsol, 6% for LDA and 4% for HSE06.", "A doped cell's stress-free phases are searched twice, the second time harder. So a lower form may remain.", "Another quasi-random arrangement of the dopants changed 36 energies between phases by 5% on average, and 27 meV per formula unit at most."], "energy_over_the_wurtzite_phase_meV_per_formula_unit": {"zinc blende": {"r²SCAN+rVV10": 40.2, "r²SCAN": 40.1, "PBEsol": 40.6, "LDA": 41.3, "HSE06": 46.3, "methods_agree_on_the_sign": "yes"}}, "lowest_of_these": {"r²SCAN+rVV10": "wurtzite", "r²SCAN": "wurtzite", "PBEsol": "wurtzite", "LDA": "wurtzite", "HSE06": "wurtzite"}, "changes": {"from": "AlN, stress-free", "the zinc blende phase's energy over the wurtzite phase's, in meV per formula unit": {"r²SCAN+rVV10": -7.7, "r²SCAN": -8.2, "PBEsol": -3.9, "LDA": -3.8, "HSE06": -6.0, "methods_agree_on_the_sign": "yes"}, "the wurtzite phase's gap, in eV": {"r²SCAN+rVV10": -3.81, "r²SCAN": -3.81, "PBEsol": -3.32, "LDA": -3.61, "HSE06": -4.12, "methods_agree_on_the_sign": "yes"}, "the wurtzite phase's last filled and first empty levels, in eV": {"HSE06": [2.9, -1.22]}}, "phases": {"wurtzite": {"search": "PET-MAD relaxed 67 starts, of which 67 kept this phase, and r²SCAN+rVV10 refined 5.", "r²SCAN+rVV10": {"a_A": 3.25, "c_A": 5.17, "c_over_a": 1.591, "mean_u": 0.3804, "least_and_most_buckling_of_a_column_A": [0.04, 0.88], "volume_per_cation_site_A3": 23.65, "by_element": {"Al": {"coordination": 4.0, "bond_A": 1.914, "bader_charge_e": 2.49}, "Sb": {"coordination": 3.2, "bond_A": 2.131, "bader_charge_e": 1.49}, "N": {"coordination": 3.6, "bond_A": 1.939, "bader_charge_e": -2.24}}}, "r²SCAN": {"a_A": 3.257, "c_A": 5.177}, "PBEsol": {"a_A": 3.254, "c_A": 5.181}, "LDA": {"a_A": 3.229, "c_A": 5.141}, "gap_eV": {"r²SCAN+rVV10": 1.08, "r²SCAN": 1.09, "PBEsol": 0.79, "LDA": 0.81, "HSE06": 1.51}}, "layered hexagonal (held flat)": {"not_found": "In r²SCAN+rVV10 it distorted past our own limit of 0.40 Å rms. It ended 0.41 Å rms from that lattice's sites. That end lies at +301.3 meV per formula unit from the wurtzite phase."}, "rock salt": {"search": "PET-MAD relaxed 27 starts, of which 0 kept this phase, and r²SCAN+rVV10 refined 2.", "not_found": "In r²SCAN+rVV10 it distorted past our own limit of 0.40 Å rms. It ended 0.89 Å rms from that lattice's sites. That end lies at +330.6 meV per formula unit from the wurtzite phase."}, "zinc blende": {"search": "PET-MAD relaxed 59 starts, of which 59 kept this phase, and r²SCAN+rVV10 refined 5.", "r²SCAN+rVV10": {"a_A": 4.559, "volume_per_cation_site_A3": 23.69, "by_element": {"Al": {"coordination": 3.9, "bond_A": 1.909, "bader_charge_e": 2.49}, "Sb": {"coordination": 3.3, "bond_A": 2.153, "bader_charge_e": 1.45}, "N": {"coordination": 3.5, "bond_A": 1.932, "bader_charge_e": -2.23}}}, "r²SCAN": {"a_A": 4.568}, "PBEsol": {"a_A": 4.566}, "LDA": {"a_A": 4.531}, "gap_eV": {"r²SCAN+rVV10": 0.87, "r²SCAN": 0.89, "PBEsol": 0.56, "LDA": 0.58, "HSE06": 1.31}, "last_filled_and_first_empty_levels'_shifts_from_the_wurtzite_phase_eV": {"HSE06": [-0.12, -0.32]}}}, "r²SCAN+rVV10_structure_of_the_wurtzite_phase": {"cell_A": [[9.75, 0.0, 0.0], [0.0, 11.258, 0.0], [0.0, 0.0, 10.34]], "fractional_positions": {"Al": "0.9903 0.0097 0.9993; 0.1526 0.2515 0.0170; 0.9899 0.1646 0.2550; 0.1689 0.4187 0.2435; 0.9803 0.0134 0.5058; 0.1522 0.2558 0.4960; 0.9966 0.1766 0.7496; 0.1518 0.4205 0.7465; 0.0215 0.5050 0.9930; 0.0033 0.6722 0.2511; 0.1483 0.9389 0.2564; 0.9965 0.5044 0.5104; 0.1401 0.7711 0.4907; 0.9838 0.6727 0.7418; 0.1435 0.9215 0.7316; 0.3185 0.1729 0.2363; 0.5131 0.3902 0.2531; 0.5053 0.2388 0.4973; 0.3483 0.4725 0.0149; 0.5231 0.7190 0.9903; 0.5025 0.9286 0.2485; 0.5051 0.7592 0.4891; 0.5109 0.9045 0.7248; 0.8475 0.2477 0.9978; 0.6761 0.1531 0.2583; 0.6801 0.0028 0.5007; 0.8302 0.2507 0.5137; 0.6798 0.1570 0.7436; 0.8358 0.4179 0.7566; 0.6991 0.4864 0.0137; 0.8409 0.7472 0.0028; 0.8400 0.9151 0.2566; 0.6666 0.4978 0.5192; 0.8338 0.7524 0.5077; 0.6629 0.6855 0.7696; 0.8325 0.9167 0.7511", "Sb": "0.1712 0.7541 0.9939; 0.3387 0.9869 0.9785; 0.5022 0.2237 0.9977; 0.3286 0.9911 0.4665; 0.3494 0.1585 0.7682; 0.4918 0.4383 0.7796; 0.3238 0.6952 0.2413; 0.3315 0.5107 0.4758; 0.3216 0.6897 0.7544; 0.6455 0.9824 0.9945; 0.8649 0.4006 0.2658; 0.6592 0.6560 0.2507", "N": "0.9907 0.0079 0.1868; 0.1341 0.2597 0.2040; 0.9862 0.1715 0.4403; 0.1505 0.4184 0.4321; 0.9862 0.0140 0.6891; 0.1298 0.2722 0.6718; 0.0045 0.1690 0.9377; 0.1775 0.4111 0.9347; 0.0609 0.5384 0.1639; 0.1354 0.7857 0.1988; 0.9924 0.6648 0.4365; 0.1278 0.9341 0.4392; 0.9882 0.5087 0.6957; 0.1170 0.7694 0.6654; 0.9949 0.6683 0.9282; 0.1264 0.9209 0.9160; 0.3277 0.0025 0.2655; 0.5157 0.2269 0.2028; 0.3258 0.1823 0.4407; 0.5189 0.4012 0.4455; 0.3310 0.9735 0.6665; 0.5195 0.2108 0.6708; 0.2932 0.1481 0.0553; 0.5391 0.4020 0.9774; 0.3484 0.4358 0.1871; 0.4720 0.7967 0.1466; 0.3235 0.7654 0.4284; 0.5302 0.9205 0.4359; 0.2834 0.5271 0.6682; 0.5041 0.7384 0.6632; 0.4219 0.5938 0.9063; 0.5719 0.8353 0.8752; 0.6782 0.9917 0.2046; 0.8267 0.2301 0.1842; 0.6767 0.1638 0.4411; 0.8278 0.4160 0.4712; 0.6756 0.9954 0.6846; 0.8291 0.2543 0.6963; 0.7023 0.1616 0.9288; 0.8569 0.4118 0.9470; 0.6846 0.4710 0.2005; 0.8409 0.7514 0.1921; 0.6729 0.6620 0.4543; 0.8353 0.9137 0.4426; 0.6746 0.5125 0.7064; 0.8229 0.7552 0.6934; 0.6971 0.6452 0.9632; 0.8380 0.9133 0.9438"}}, "run_times": ["one phase's search with PET-MAD, and its r²SCAN+rVV10 relaxations in our DFT code, 6 runs (96 atoms): 441 to 919 s each on 8 vCPUs (AMD EPYC, Intel Xeon).", "one route's r²SCAN+rVV10 relaxations and elastic bands in our DFT code, with starts and steps from PET-MAD (96 atoms): 1,438 s on 8 vCPUs (Intel Xeon).", "r²SCAN+rVV10 single points in our DFT code, with a search for lower electronic states and Bader charges (96 atoms): 405 s on 8 vCPUs (Intel Xeon).", "the phases, bands and saddle relaxed again in r²SCAN, in our DFT code, with steps from PET-MAD (96 atoms): 157 s on 8 vCPUs (AMD EPYC).", "r²SCAN single points in our DFT code, with a search for lower electronic states (96 atoms): 37 s on 8 vCPUs (Intel Xeon).", "the phases, bands and saddle relaxed again in PBEsol, in our DFT code, with steps from PET-MAD (96 atoms): 227 s on 8 vCPUs (Intel Xeon).", "PBEsol single points in our DFT code, with a search for lower electronic states (96 atoms): 89 s on 8 vCPUs (Intel Xeon).", "the phases, bands and saddle relaxed again in LDA, in our DFT code, with steps from PET-MAD (96 atoms): 225 s on 8 vCPUs (Intel Xeon).", "LDA single points in our DFT code, with a search for lower electronic states (96 atoms): 132 s on 8 vCPUs (Intel Xeon).", "HSE06 single points in our DFT code, with a search for lower electronic states (96 atoms): 1,646 s on 16 vCPUs (Intel Xeon 6975P-C)."]}